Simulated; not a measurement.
{"material": "amorphous SiO₂/largely crystalline HfO₂ with an oxide layer of 75% Dy and 25% Cs", "family": "dipole layers between amorphous silica and largely crystalline hafnia", "design": {"dopant": "Dy", "codopant": "Cs", "share": 25}, "added_cations_1e14_per_cm2": {"Cs": 1.81, "Dy": 5.44}, "method": "Learned potentials made this structure. NEP89 quenched the two films, and PET-MAD relaxed them, and then, with every mass set to 25 u, melted the middle of the stack at 5000 K, held it at 3200 K for 4.5 ps, cooled it to 1400 K in 9 ps and then to 100 K, and relaxed it. r²SCAN in our DFT code at 500 eV (PAW, Γ point, dipole correction) then relaxed it for up to 12 steps, towards 0.12 eV/Å. Atoms tagged 0 stayed where the potentials put them, and those tagged 2 moved as one body. The undoped stacks' and crystalline oxides' values were calculated beforehand in our DFT code, with the same PAW files. A threshold shift is the vacuum step of a blank, which is the same stack with a layer of HfO₂, less this stack's. The learned potential is poor for open 4f shells, so it melted Y in place of Dy, and only the DFT relaxation tells the two apart. There Dy is trivalent, with its 4f electrons held in the core, so their levels are left out of the gap.", "check_against_measurements": "This method missed its check: for six elements, differences between mean shifts were 0.32 V off, where 0.25 was allowed and predicting no change gives 0.44. That supports a large change's direction, and not its size. The other quantities are unchecked. No measured shift was compared for Cs. Measured with Dy alone, in other stacks: about −0.25 V from a 1 nm cap, of which an unknown share reached the interface (Van Elshocht et al., Journal of Vacuum Science and Technology B 27, 209, 2009).", "limits": "There is no silicon channel, gate metal or fixed charge, and the layer was put at the interface by hand. The potentials have no explicit long-range electrostatics. PET-MAD's energies favour large dipoles more than r²SCAN's do, so it probably exaggerates differences between layers. The slab's free faces can set its gap. The melt's height is fixed by an assumed volume for each oxide, which the added thickness mostly repeats.", "note": "This is one small glass. Its step scatters from glass to glass by 0.6 to 1.2 V, depending on the layer, so only the mean of many is a prediction. A state's shares are as our DFT code divides it among the atoms, and another division would give other shares.", "caution": "Some of these results are doubtful; see the notes after them.", "zero_of_the_shifts": "The blank only adds HfO₂ to HfO₂, which should shift nothing, yet its vacuum step lies 0.26 ± 0.05 V from that of the stack with no layer, for an unknown cause. So the zero of these shifts is unsure by about that much, and those from the blank were mostly more negative than the measured ones.", "threshold_shift_of_all_cells_V": {"mean": -0.76, "standard_error": 0.079, "cells": 125, "mean_from_the_stack_with_no_layer": -0.489}, "r2SCAN": {"vacuum_step_hafnia_less_silica_eV": -0.546, "slab_gap_eV": 4.08, "highest_filled_state_shares": {"Si": 0.0, "O": 0.95, "Hf": 0.05, "Dy": 0.0, "Cs": 0.0}, "lowest_empty_state_shares": {"Si": 0.06, "O": 0.58, "Hf": 0.02, "Dy": 0.3, "Cs": 0.05}, "threshold_shift_V": -0.415, "largest_force_left_eV_per_angstrom": 0.599, "dopants": {"Cs": {"effective_coordination_number": 6.94, "oxygen_bond_angstrom": 3.278, "share_of_its_oxygens_on_Si": 0.47, "share_of_its_oxygens_on_Hf": 0.73}, "Dy": {"effective_coordination_number": 5.01, "oxygen_bond_angstrom": 2.246, "share_of_its_oxygens_on_Si": 0.5, "share_of_its_oxygens_on_Hf": 0.57}}, "Si_O_Si_bridges": 41, "oxygens_on_one_Si": 14, "O_O_bonds": 0}, "structure_from_the_learned_potentials": {"cell_angstrom": [10.5, 10.5, 30.0], "elements": "Si O Si O O Si Si O Si O O O O Si O Si O O O O Si O Si O O Si Si Si O O O O Si O O Si O O O Si O O O Si O Si O O O O O O O Si Si O O O O O O O Si Si Si O Si O O Si O O Hf Hf Hf Hf Hf O O O Hf Hf O Hf Hf O O O O O O Hf O O O O O O Hf Hf O Hf O O O O O O Hf O O O Hf O Hf O Hf Hf O O O O O Hf O Hf O O O O O Hf Hf O Hf Hf O O O O O O O O O Dy O Cs O Dy O O Dy Dy O Dy Cs O Dy O O O", "tags": "111100101001000000000101111000010101001010100010101100110001111111110011222122222111221121121212111112121112121222121121221212121221122121112122111111111111111111", "positions_angstrom": [[7.404, 4.869, 9.273], [4.509, 3.304, 12.036], [0.412, 2.418, 12.02], [8.95, 4.633, 15.016], [0.617, 8.298, 5.967], [5.634, 7.336, 8.648], [5.726, 4.385, 11.838], [6.863, 6.361, 9.098], [10.451, 4.285, 14.456], [8.092, 10.269, 8.044], [0.619, 5.64, 6.103], [4.984, 7.873, 10.023], [3.835, 1.949, 5.477], [0.667, 4.243, 6.933], [4.625, 6.351, 7.822], [8.202, 0.136, 6.449], [4.425, 3.103, 7.719], [7.179, 9.641, 5.637], [0.771, 4.534, 8.532], [8.822, 2.155, 8.678], [4.677, 1.736, 8.557], [6.468, 4.145, 10.393], [8.435, 2.931, 7.311], [2.39, 8.939, 9.822], [6.732, 4.421, 13.05], [3.954, 6.088, 16.256], [3.601, 2.043, 11.561], [1.352, 7.004, 6.563], [7.817, 1.752, 6.326], [5.42, 7.312, 5.476], [9.778, 3.491, 6.611], [10.382, 8.222, 10.051], [3.579, 0.453, 6.12], [7.868, 7.345, 14.214], [2.006, 3.444, 6.5], [5.092, 7.431, 11.574], [9.753, 10.49, 5.969], [1.272, 7.04, 8.197], [5.462, 6.48, 15.828], [5.799, 8.831, 6.042], [3.823, 7.99, 12.421], [2.869, 7.014, 6.015], [2.053, 2.485, 12.068], [7.788, 0.97, 9.092], [6.238, 1.427, 8.881], [0.658, 9.84, 6.465], [8.944, 5.015, 9.734], [2.009, 0.063, 5.91], [0.685, 5.772, 10.88], [0.725, 9.852, 8.074], [8.097, 0.485, 10.592], [10.37, 0.852, 11.981], [3.978, 0.544, 7.698], [3.627, 3.347, 6.323], [8.011, 7.884, 12.735], [0.046, 3.185, 10.659], [5.976, 8.555, 7.635], [4.214, 4.76, 5.724], [7.401, 4.099, 7.834], [1.067, 7.843, 12.38], [3.227, 5.598, 14.848], [3.819, 1.88, 9.954], [10.482, 4.61, 9.926], [10.482, 7.22, 11.328], [8.716, 0.412, 12.095], [9.275, 6.157, 18.781], [1.099, 8.516, 8.991], [6.516, 7.937, 12.097], [4.566, 9.791, 5.559], [4.319, 6.324, 6.219], [7.924, 1.33, 13.106], [4.827, 5.804, 11.743], [6.995, 4.427, 22.992], [9.582, 2.674, 24.091], [4.332, 9.676, 24.084], [2.506, 4.463, 19.015], [9.585, 9.674, 24.088], [8.436, 0.927, 24.516], [5.586, 6.175, 22.508], [2.864, 6.176, 22.704], [1.748, 4.427, 22.995], [5.53, 6.358, 20.389], [4.426, 0.657, 19.972], [2.752, 1.159, 19.005], [9.582, 6.173, 24.09], [5.626, 4.43, 24.467], [1.952, 9.702, 18.789], [9.576, 0.825, 20.398], [0.376, 7.929, 24.457], [0.947, 3.542, 15.477], [9.279, 2.731, 18.665], [1.749, 7.927, 22.987], [3.755, 5.891, 19.68], [8.434, 4.427, 24.519], [7.156, 1.437, 16.404], [0.375, 4.422, 24.465], [3.714, 4.666, 17.144], [9.442, 4.397, 20.678], [2.731, 7.738, 19.056], [5.722, 2.63, 16.939], [1.424, 2.706, 18.696], [6.998, 7.922, 22.989], [4.41, 8.238, 20.016], [2.862, 2.679, 22.707], [3.749, 1.769, 17.198], [3.782, 3.057, 19.697], [1.495, 4.435, 20.793], [0.337, 2.669, 22.509], [5.491, 2.494, 20.475], [8.116, 6.173, 22.697], [6.85, 7.938, 20.879], [5.583, 2.685, 22.508], [6.999, 0.927, 22.989], [2.861, 9.678, 22.696], [0.217, 9.662, 20.235], [5.625, 0.928, 24.456], [7.412, 6.089, 15.755], [5.762, 9.688, 20.372], [8.436, 7.92, 24.516], [9.562, 9.491, 18.489], [8.111, 2.678, 22.702], [3.185, 7.93, 24.514], [1.6, 0.991, 20.762], [4.332, 2.678, 24.094], [1.571, 7.888, 20.783], [1.746, 0.926, 22.99], [6.807, 0.923, 20.903], [3.185, 0.925, 24.515], [1.369, 6.18, 18.746], [0.334, 9.678, 22.503], [5.626, 7.927, 24.46], [8.182, 7.889, 18.881], [0.002, 2.661, 20.289], [3.185, 4.43, 24.524], [4.334, 6.177, 24.093], [0.022, 6.141, 20.371], [5.584, 9.672, 22.501], [6.953, 4.274, 16.709], [6.653, 6.355, 18.823], [6.396, 4.421, 20.773], [0.341, 6.172, 22.51], [3.284, 7.328, 17.07], [0.376, 0.922, 24.463], [8.108, 9.674, 22.707], [9.001, 6.935, 11.868], [7.948, 4.43, 18.955], [6.545, 2.531, 18.818], [0.302, 7.97, 15.944], [10.181, 3.136, 13.262], [2.406, 9.549, 11.772], [8.095, 7.483, 16.868], [0.664, 5.546, 13.769], [7.447, 2.92, 14.442], [2.478, 6.095, 12.881], [3.776, 0.631, 12.282], [8.242, 0.851, 18.53], [5.684, 9.536, 15.286], [8.687, 9.372, 12.631], [3.037, 3.237, 15.568], [5.164, 2.871, 15.028], [6.835, 9.558, 18.718], [9.535, 7.976, 20.531]]}, "structure_after_r2SCAN": {"cell_angstrom": [10.5, 10.5, 30.0], "elements": "Si O Si O O Si Si O Si O O O O Si O Si O O O O Si O Si O O Si Si Si O O O O Si O O Si O O O Si O O O Si O Si O O O O O O O Si Si O O O O O O O Si Si Si O Si O O Si O O Hf Hf Hf Hf Hf O O O Hf Hf O Hf Hf O O O O O O Hf O O O O O O Hf Hf O Hf O O O O O O Hf O O O Hf O Hf O Hf Hf O O O O O Hf O Hf O O O O O Hf Hf O Hf Hf O O O O O O O O O Dy O Cs O Dy O O Dy Dy O Dy Cs O Dy O O O", "tags": "111100101001000000000101111000010101001010100010101100110001111111110011222122222111221121121212111112121112121222121121221212121221122121112122111111111111111111", "positions_angstrom": [[7.501, 4.894, 9.249], [4.701, 3.283, 12.068], [0.558, 2.481, 12.03], [9.662, 4.845, 15.091], [0.617, 8.298, 5.967], [5.634, 7.336, 8.648], [6.019, 4.22, 11.802], [6.863, 6.361, 9.098], [11.099, 4.304, 14.482], [8.092, 10.269, 8.044], [0.619, 5.64, 6.103], [5.188, 7.886, 10.145], [3.835, 1.949, 5.477], [0.667, 4.243, 6.933], [4.625, 6.351, 7.822], [8.202, 0.136, 6.449], [4.425, 3.103, 7.719], [7.179, 9.641, 5.637], [0.771, 4.534, 8.532], [8.822, 2.155, 8.678], [4.677, 1.736, 8.557], [6.633, 4.024, 10.312], [8.435, 2.931, 7.311], [2.796, 8.915, 9.383], [7.116, 4.264, 12.912], [4.762, 6.384, 16.527], [3.71, 2.063, 11.579], [1.352, 7.004, 6.563], [7.817, 1.752, 6.326], [5.42, 7.312, 5.476], [9.778, 3.491, 6.611], [10.847, 8.357, 10.27], [3.579, 0.453, 6.12], [8.234, 7.47, 14.304], [2.006, 3.444, 6.5], [5.727, 7.277, 11.603], [9.753, 10.49, 5.969], [1.272, 7.04, 8.197], [6.278, 6.655, 16.093], [5.799, 8.831, 6.042], [4.694, 7.964, 12.653], [2.869, 7.014, 6.015], [2.185, 2.502, 11.979], [7.788, 0.97, 9.092], [6.238, 1.427, 8.881], [0.658, 9.84, 6.465], [9.02, 5.162, 9.724], [2.009, 0.063, 5.91], [0.985, 5.805, 10.737], [0.725, 9.852, 8.074], [8.071, 0.502, 10.606], [10.396, 1.005, 11.867], [3.978, 0.544, 7.698], [3.627, 3.347, 6.323], [8.557, 7.893, 12.807], [0.035, 3.368, 10.802], [5.976, 8.555, 7.635], [4.214, 4.76, 5.724], [7.401, 4.099, 7.834], [1.99, 7.774, 12.249], [3.878, 5.964, 15.191], [3.873, 1.877, 9.965], [10.563, 4.722, 9.955], [11.15, 7.243, 11.431], [8.843, 0.48, 12.058], [10.321, 6.469, 18.985], [1.298, 8.552, 8.948], [7.264, 7.582, 11.81], [4.566, 9.791, 5.559], [4.319, 6.324, 6.219], [8.075, 1.357, 13.14], [5.235, 5.703, 11.74], [8.056, 4.746, 23.245], [10.644, 2.993, 24.344], [5.393, 9.996, 24.336], [3.554, 4.781, 19.358], [10.646, 9.993, 24.341], [9.497, 1.247, 24.769], [6.647, 6.494, 22.76], [3.926, 6.495, 22.956], [2.81, 4.746, 23.248], [6.597, 6.689, 20.645], [5.488, 0.964, 20.268], [3.81, 1.467, 19.321], [10.643, 6.492, 24.343], [6.688, 4.749, 24.72], [3.005, 10.019, 19.084], [10.627, 1.131, 20.613], [1.437, 8.248, 24.71], [1.685, 3.599, 15.45], [10.334, 3.05, 18.909], [2.81, 8.246, 23.24], [4.813, 6.22, 19.956], [9.496, 4.746, 24.772], [8.07, 1.822, 16.441], [1.436, 4.742, 24.717], [4.493, 4.982, 17.42], [10.473, 4.716, 20.913], [3.78, 8.055, 19.356], [6.706, 2.968, 17.148], [2.481, 3.035, 18.93], [8.059, 8.241, 23.241], [5.492, 8.562, 20.233], [3.923, 2.998, 22.96], [4.731, 2.031, 17.504], [4.832, 3.363, 20.0], [2.517, 4.739, 21.084], [1.398, 2.988, 22.762], [6.569, 2.798, 20.72], [9.178, 6.492, 22.95], [7.92, 8.263, 21.125], [6.644, 3.004, 22.76], [8.06, 1.246, 23.242], [3.923, 9.997, 22.948], [1.262, 9.964, 20.469], [6.686, 1.248, 24.708], [8.251, 6.327, 15.992], [6.842, 10.002, 20.626], [9.497, 8.239, 24.769], [10.612, 9.795, 18.694], [9.172, 2.998, 22.955], [4.246, 8.25, 24.767], [2.629, 1.331, 21.027], [5.394, 2.998, 24.346], [2.609, 8.219, 21.051], [2.807, 1.246, 23.242], [7.894, 1.235, 21.139], [4.246, 1.244, 24.767], [2.407, 6.492, 19.056], [1.395, 9.997, 22.756], [6.687, 8.246, 24.713], [9.215, 8.192, 19.063], [1.045, 2.983, 20.534], [4.246, 4.749, 24.777], [5.395, 6.496, 24.346], [1.04, 6.46, 20.628], [6.646, 9.992, 22.753], [7.851, 4.641, 17.102], [7.695, 6.698, 19.072], [7.464, 4.73, 20.99], [1.402, 6.491, 22.763], [4.211, 7.673, 17.348], [1.437, 1.241, 24.716], [9.169, 9.993, 22.959], [9.805, 7.005, 12.274], [8.971, 4.738, 19.184], [7.579, 2.773, 19.022], [1.339, 8.043, 16.254], [10.495, 3.099, 13.444], [3.446, 9.264, 11.372], [9.05, 7.747, 17.008], [1.368, 5.408, 13.601], [8.106, 3.051, 14.377], [3.29, 6.107, 13.16], [3.993, 0.65, 12.263], [9.302, 1.165, 18.8], [6.604, 9.745, 15.748], [8.938, 9.462, 12.625], [3.793, 3.426, 16.002], [5.907, 3.288, 15.335], [7.882, 9.882, 18.938], [10.565, 8.296, 20.741]]}, "notes_on_the_results": {"known_limit": "Where our DFT code holds a lanthanide's 4f shell in the core, it uses pslibrary's PAW files with an added f projector. That projector was set by agreement with VASP, so a repeat in VASP isn't wholly independent. "}, "run_times": ["melt and quench of 2 cells with the learned potential PET-MAD, 64 runs (162 atoms): 1,912 to 5,877 s each on 4 vCPUs (AMD EPYC, Intel Xeon).", "r²SCAN relaxation in our DFT code, 126 runs (162 atoms): 134 to 1,678 s each on 16 vCPUs (AMD EPYC, Intel Xeon).", "HSE06 single point in our DFT code, 4 runs (162 atoms): 499 to 772 s each on 16 vCPUs (AMD EPYC)."]}